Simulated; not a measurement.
{"formula": "Gd2NCl3", "space_group": "Pbcn", "property": "electronic permittivity and Born charges", "method": {"name": "HSE06 perturbation theory, with the ions held, on the structure from r²SCAN, in its magnetic order", "program": "dft", "known_error": "In our tests of HSE06 on 15 magnetic insulators, beside four in which it gave no value or didn't finish, the electronic permittivity was typically 6% from the measured one, and no crystal's mean error was much over 10%, except in two compounds of Eu, whose values were 20 and 51% too high."}, "notes": ["The indices and the reflectance, at normal incidence, hold well below the gap and above the vibrations, and the polarisability is by Clausius and Mossotti's relation. A single permittivity is a mean over directions, and the single index and the reflectance follow from the mean electronic permittivity. The principal indices are listed lowest first, and the birefringence is their spread.", "Tensors have x along a and y in the plane of a and b, and a Born tensor is that of the atom at its site's listed position, with a row for each direction of the field. An element's sites are numbered in the structure's order.", "The structure's stability wasn't tested in HSE06.", "The remaining notes are on the crystal's structure and ground state.", "The gap of a halide in r²SCAN is typically 25 to 35% too narrow, by our tests.", "r²SCAN can choose the wrong magnetic order, or give one to a crystal that really has none."], "structure": {"cell": {"a": 13.065, "b": 6.738, "c": 6.144}, "sites": [["Gd", "8d", 0.0916, 0.1731, 0.0069], ["N", "4c", 0, 0.9905, 0.25], ["Cl", "4c", 0, 0.4992, 0.25], ["Cl", "8d", 0.2198, 0.1382, 0.3928]], "relaxed_in": "r²SCAN", "starting_structure": "a calculated one from the Materials Project"}, "values": {"electronic_permittivity": 3.95, "refractive_index": 1.99, "principal_refractive_indices": [1.958, 1.961, 2.045], "birefringence": 0.087, "reflectance_below_the_gap": 0.109, "electronic_polarisability_Å3_per_formula_unit": 16.0, "electronic_permittivity_tensor": [[3.85, 0, 0], [0, 3.83, 0], [0, 0, 4.18]], "born_charges_e": [{"site": "Gd", "mean": 3.72, "tensor": [[3.57, 0.46, -0.04], [0.37, 3.54, 0.14], [-0.04, 0.02, 4.05]]}, {"site": "N", "mean": -3.35, "tensor": [[-2.9, 0, -0.01], [0, -2.71, 0], [-0.09, 0, -4.45]]}, {"site": "Cl1", "mean": -1.34, "tensor": [[-0.76, 0, 0.02], [0, -1.98, 0], [0.03, 0, -1.26]]}, {"site": "Cl2", "mean": -1.38, "tensor": [[-1.74, -0.56, -0.29], [-0.7, -1.2, 0.02], [-0.32, 0.11, -1.2]]}]}, "ground_state": {"method": "r²SCAN", "program": "dft", "energy_above_hull_meV_per_atom": 0, "magnetic_order": "antiferromagnetic"}, "run_times": {"this_property": ["HSE06 single point (24 atoms, 8 k-points, spin-polarised): 55 s on 16 vCPUs (AMD EPYC).", "HSE06 DFPT permittivity and Born charges with their ground state (24 atoms, 8 k-points, further k-points of its own for the field's response, spin-polarised): 15 min on 32 vCPUs (AMD EPYC).", "Together these used 8.3 vCPU-hours."]}}